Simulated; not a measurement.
{"film": "amorphous In–Ga oxide (In:Ga = 2:1)", "defect": "one added H", "method": "Plane-wave PAW DFT in VASP 6.6.1, with the potentials In_d, Ga_d_GW, Zn, O and H, at 450 eV, in a periodic amorphous cell of about 72 metal atoms, made self-consistent at the one k-point (¼, ¼, ¼). Each run begins with a rough one in PBEsol, which in a charged cell gives a BRMIX warning, as it starts from neutral atoms. Every run is a single point at a structure that r²SCAN relaxed in our DFT code, in a cell that a learned potential had quenched. A defect's structure is a minimum from a search about one site. It needn't be the lowest there, nor its charge the stable one. The cell has one defect for about 100 O, and a uniform background cancels any charge. Its O are matched to the perfect film's by the least movement, which also names any vacant site, and a distance from the defect is from the nearest of that site and its H. r²SCAN and LAK are meta-GGAs, and HSE06 is a screened hybrid. A shift is a core electron's binding energy, as XPS sees it, less its element's mean in the perfect cell. An initial-state shift has no hole, and is that of the depth of r²SCAN's 1s level, for the metals too. A shift with the hole comes from the cost in total energy of taking an electron from one atom's O 1s, In 3d, Ga 2p or Zn 2p shell and out of the cell, while the valence electrons relax, without spin, and the atoms and the other core electrons are held. That cost less the 1s level's depth is set against its mean over eight O, or two atoms of that metal, drawn at random from the perfect cell, and the difference is added to the initial-state shift. A defect's cell is aligned with the perfect one on the levels of the half of the atoms that lie furthest from the defect. The atoms described are any hydroxyl's O, the nearest metal to any H on metal and, where electrons are trapped, the nearby metal or pair of metals whose spheres gain most s electrons in r²SCAN. Beside an H, those must also match the metals that hold the electrons in our DFT code. If that leaves no O or no metal, the most changed one is added, which is that within 4 Å whose 1s level the defect moves most, up or down. In, Ga and Zn count as bonded to O within 2.65, 2.35 and 2.5 Å, and to H within 2.45, 2.2 and 2.25, and H to O within 1.3.", "film's_making": "The film is modelled by 8 cubic, periodic and stoichiometric cells of 180 atoms, with no surface and no hydrogen of their own. A learned potential cooled each from a melt, at 10 K/ps from 1,900 to 700 K, at no pressure. r²SCAN relaxed the cells to zero pressure, though a cube keeps a shear stress of about 1 GPa, and aged them: it put a vacancy (neutral, and +2) or a proton at each O, or a hydride beside each metal atom, relaxed, undid that and relaxed again, and kept any form that was over 0.04 eV lower with no O–O or metal–metal bond. A wider search can still find lower ones. A sputtered or ALD film isn't made so, and its structure may differ.", "known_errors": "An initial-state shift can have the wrong sign beside a defect: in our first 450 or so defects, r²SCAN's hole added 0.4 to 1.0 eV at a hydroxyl, and took 0.3 to 1.0 eV from a metal with trapped electrons, 0.2 ± 0.1 from a hydride's metal and 0.1 ± 0.2 from an O beside a vacancy. Beside a charged defect that was alone, with no free carriers, the shifts would be roughly 0.2 eV higher for each positive charge and lower for each negative one, which can be 100% of them, and that isn't added. The few drawn atoms leave the zero of the shifts with a hole unsure by about 0.04 eV, or 8% of a shift of 0.5 eV. In five defects' cells, a cutoff of 600 eV or four k-points moved r²SCAN's shifts by at most 0.01 eV, or 2% of their mean size. Between gases, such shifts were within about 5% of those of PySCF with all electrons, though each metal had only two or three gases. No larger cell was tried, and no second code has repeated a film.", "lab_check": "Against hydroxyls' measured O 1s shifts in eight crystalline hydroxides and oxyhydroxides, r²SCAN's were 14% (0.16 eV) off on average, mostly too small, which passes our bar of 25%. LAK's and HSE06's were 12% off. In amorphous InGaZnO₄, ZnGa₂O₄ and ZnAl₂O₄, seven separations of O 1s from a metal's line, less the same in that metal's own oxide, were 92% (0.23 eV) off in r²SCAN, which misses that bar, though the sources themselves scatter by 0.1 to 0.3 eV. The shifts of metal–metal bonds in GaSe and InSe had the right sign and were 33% too small, but are too few for a test. No shift at a vacancy or a hydride was checked.", "series": "XPS shifts: added H atoms in amorphous In–Ga oxide (In:Ga = 2:1)", "cell": {"name": "cell 3, site 124", "atoms_with_no_defect": "In48 Ga24 O108", "side_Å": 13.19, "film's_density_g/cm³": 6.44}, "charge": "+1", "hydrogen_is": "a hydroxyl", "atoms_within_4_Å_of_the_defect_or_described_below,_by_their_numbers_in_this_cell,_xyz_in_Å": "H 180: 0.00 0.00 0.00; O 173: -0.44 -0.72 -0.58; O 124: 0.33 1.20 0.91; O 100: 0.99 -1.29 1.81; In 3: -1.28 0.62 -2.11; In 11: -1.06 -1.91 1.45; In 17: 0.88 -1.81 -1.91; Ga 49: 0.61 0.50 2.68; O 77: 3.10 0.07 -0.21; In 29: -0.81 2.91 0.74; O 88: -2.00 2.24 -0.92; Ga 51: 2.72 -1.45 0.80; In 24: 2.43 1.92 0.74; O 106: -1.22 -0.30 2.95; O 160: 0.49 1.59 -2.76; O 150: 1.93 -2.72 -0.30; O 115: -3.02 -1.14 1.08; O 139: -0.50 -0.88 -3.46; O 132: -3.25 -0.33 -1.81; O 111: 2.55 1.06 2.60; O 147: 2.22 -0.56 -3.02; O 163: 1.19 3.68 0.24; O 98: -0.89 -3.79 0.43; In 34: -3.09 0.48 2.45", "atoms": [{"line": "O 1s of atom 173", "is": "a hydroxyl's O", "neighbours_(and_how_many_O_each_metal_has)": "In at 2.17 Å (6 O), In at 2.20 Å (6 O), In at 2.44 Å (6 O); H at 1.020 Å", "from_the_defect_Å": 1.02, "in_the_perfect_film": "In at 2.09 Å (6 O), In at 2.12 Å (6 O), In at 2.16 Å (6 O)", "moved_from_there_Å": 0.52, "initial-state_shift_in_r²SCAN_eV": 0.69, "of_which_the_change_from_the_perfect_film_eV": 1.32, "shift_with_the_hole_eV": {"r²SCAN": 1.21, "LAK": 1.33, "HSE06": 1.21}}, {"line": "In 3d of atom 11", "is": "the most changed metal within 4 Å", "neighbours": "O at 2.14, 2.14, 2.15, 2.17, 2.21 and 2.44 Å; nearest metal Ga at 3.18 Å", "from_the_defect_Å": 2.62, "in_the_perfect_film": "O at 2.16, 2.17, 2.18, 2.21, 2.23 and 2.24 Å; nearest metal Ga at 3.17 Å", "moved_from_there_Å": 0.16, "initial-state_shift_in_r²SCAN_eV": 0.02, "of_which_the_change_from_the_perfect_film_eV": 0.3, "shift_with_the_hole_eV": {"r²SCAN": -0.01, "LAK": 0.01, "HSE06": 0.01}}], "other_atoms_within_4_Å": {"columns": "the atom (and its neighbours), its distance from the defect in Å, its initial-state shift in r²SCAN, and the change in that from the perfect film, in eV", "rows": ["O 124 (In2Ga) 1.54 -0.05 0.42", "O 100 (In2Ga2) 2.43 -0.10 0.15", "In 3 (6 O) 2.55 -0.10 0.12", "In 17 (6 O) 2.77 -0.08 0.28", "Ga 49 (6 O) 2.79 -0.55 0.15", "O 77 (In3Ga) 3.11 0.19 0.04", "In 29 (5 O) 3.11 0.26 0.15", "O 88 (In2Ga) 3.14 0.58 0.14", "Ga 51 (5 O) 3.18 0.12 0.08", "In 24 (6 O) 3.18 -0.08 0.10", "O 106 (In3Ga) 3.21 0.10 0.14", "O 160 (In3) 3.23 -0.28 0.08", "O 150 (In3Ga) 3.35 0.13 0.09", "O 115 (In2Ga) 3.40 0.10 0.18", "O 139 (In3Ga) 3.61 0.13 0.24", "O 132 (In2Ga) 3.74 0.22 0.21", "O 111 (In3Ga) 3.79 -0.63 0.11", "O 147 (In3Ga) 3.79 0.25 0.09", "O 163 (In4) 3.87 0.07 0.13", "O 98 (In4) 3.92 0.29 0.19", "In 34 (6 O, was 5 O) 3.97 0.45 0.11"]}, "initial-state_shifts_in_r²SCAN_of_the_cell's_107_O_other_than_a_hydroxyl's": {"mean_change_from_the_perfect_film_of_the_14_within_4_Å_eV": 0.16, "greatest_eV": {"here": 1.2, "at_the_same_sites_in_the_perfect_film": 1.18}, "number_over_+0.8_eV": {"here": 4, "at_the_same_sites_in_the_perfect_film": 4}}, "rough_addition_to_the_shifts_beside_the_defect_if_it_were_alone,_with_no_background_or_free_carriers,_as_a_point_charge_in_the_film's_calculated_static_permittivity_eV": 0.17, "mean_seconds_for_one_hole_on_16_vCPUs,_with_the_last_two_starting_from_r²SCAN's_orbitals": {"the start in PBEsol": 309, "r²SCAN": 482, "LAK": 647, "HSE06": 3245}, "run_times": ["r²SCAN ground state, with core levels and field gradients, in VASP, 2 runs (180 to 181 atoms): 1,087 to 1,109 s each on 16 vCPUs (AMD EPYC).", "single points with a core hole in r²SCAN, then LAK, then HSE06, in VASP, 2 runs (181 atoms): 4,109 to 5,260 s each on 16 vCPUs (AMD EPYC).", "LAK ground state, with core levels and field gradients, in VASP (181 atoms): 911 s on 16 vCPUs (AMD EPYC).", "HSE06 ground state, with core levels and field gradients, in VASP (181 atoms): 3,675 s on 16 vCPUs (Intel Xeon)."]}